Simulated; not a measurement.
{"formula": "ScZr2InB", "space_group": "P4/mmm", "property": "orbital make-up of the electronic states", "method": {"name": "r²SCAN, with Löwdin's projections of the states", "program": "our DFT code", "known_error": "In our tests on 61 crystals, our DFT code and VASP agreed within 0.05 eV on a centre and 1 point on a share nine times in ten, but another choice of orbitals often changes a share by 10 to 60% of itself, and typically moves a centre by 0.1 eV, or by 0.3 for an early metal's d and 0.7 for a metal's p."}, "notes": ["Our DFT code projects the states on free atoms' orbitals, made orthogonal by Löwdin's method, and our own script averages over energy, so counts and shares are approximate.", "A shell's centre is the mean energy of the middle 80% of its filled states, over all its element's atoms, and its marks are the means around their 10% and 90% points. Its count includes its share of the bonds, so a formally empty shell has one too.", "Energies are from the Fermi level, and states are counted down to −17 eV. A shell may have gaps between its marks, so its centre is a mean and needn't be a level. Weight in a distant band can pull a mark far out, and the centre too.", "Densities of states are of both spins, and are converged to about 5%, except beside narrow peaks and in dips. Those at the Fermi level are averaged over about 0.1 eV, so beside a steep edge they take in its tail.", "The rest of the states lies in shells that aren't named, such as most elements' outer s, or in no orbital, as between the atoms. Most metals' empty p shells aren't projected on, so their neighbours' counts and shares take in part of that weight.", "The d shell of Sc is wide enough to take in part of the neighbours' states, so its weight in the filled states and at the Fermi level can be too high.", "These states are calculated without spin–orbit coupling, which would split In 5p."], "values": {"filled_shells": {"Sc 3d": {"electrons_per_atom": 1.7, "centre_eV": -1.65, "lower_mark_eV": -5.0, "upper_mark_eV": -0.3}, "Zr 4d": {"electrons_per_atom": 2.9, "centre_eV": -1.92, "lower_mark_eV": -5.1, "upper_mark_eV": -0.6}, "In 5s": {"electrons_per_atom": 1.2, "centre_eV": -5.76, "lower_mark_eV": -6.3, "upper_mark_eV": -4.4}, "In 5p": {"electrons_per_atom": 2.7, "centre_eV": -1.77, "lower_mark_eV": -3.6, "upper_mark_eV": -1.0}, "B 2p": {"electrons_per_atom": 2.6, "centre_eV": -2.08, "lower_mark_eV": -3.7, "upper_mark_eV": -0.7}}, "states_at_the_fermi_level_per_eV_per_atom": 0.49, "mean_states_per_eV_per_atom_in_ranges_from_the_fermi_level": {"−1.5 to 0 eV": 0.85, "−0.3 to 0 eV": 0.48, "0 to 0.3 eV": 0.51, "0 to 1.5 eV": 0.66}, "shares_at_the_fermi_level_percent": {"Zr 4d": 65, "Sc 3d": 23, "B 2p": 7, "In 5p": 1, "the rest": 4}, "states_at_the_fermi_level_per_eV_per_atom_of_its_element": {"Sc 3d": 0.56, "Zr 4d": 0.79, "In 5s": 0.002, "In 5p": 0.027, "B 2p": 0.17}}, "structure": {"cell": {"a": 4.668, "c": 4.631}, "sites": [["Sc", "1a", 0, 0, 0], ["Zr", "2e", 0, 0.5, 0.5], ["In", "1c", 0.5, 0.5, 0], ["B", "1b", 0, 0, 0.5]], "relaxed_in": "r²SCAN", "starting_structure": "a calculated one from the Alexandria database"}, "ground_state": {"method": "r²SCAN", "program": "our DFT code", "energy_above_hull_meV_per_atom": 58, "magnetic_order": "none"}, "notes_on_the_results": {"notes": ["Within 1.5 eV of the Fermi level the density of states, per eV and atom and averaged over about 0.1 eV, is highest (1.97) at −1.25 eV. It stays above half of that from −1.73 to −0.98 eV, which reaches beyond those 1.5 eV. Within 1.5 eV of the Fermi level it is lowest (0.21) at −0.50 eV."]}, "run_times": {"this_property": ["Our DFT code, r²SCAN single point with density of states (5 atoms, 8×8×8 k-mesh, 14×14×14 k-mesh for the density of states): 34 s on 4 vCPUs (Intel Xeon)."]}}